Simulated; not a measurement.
{"formula": "CsRbWS4", "space_group": "P2_1/m", "property": "relaxed structure and formation energy", "method": {"name": "r²SCAN+rVV10", "program": "dft"}, "notes": ["The values with spin–orbit coupling rest on a further run, with no atom moved. All the others leave it out.", "The hull is built from a list of measured and predicted phases of these elements, in the same method. Most of those were relaxed by a learned potential and then loosely by DFT, which in a few left the potential's cell as it was.", "In our tests the cohesive energies of 22 transition metals missed by 0.4 eV per atom on average, and a compound carries its elements' errors in proportion.", "A label such as S1 counts that element's sites, in the structure's order.", "The formation energy is relative to bcc Cs, bcc Rb, bcc W and orthorhombic S₈.", "Our list of phases has no other structure of this formula, so none was compared.", "The gap in r²SCAN+rVV10 is typically 20 to 30% too narrow, by our tests."], "values": {"formation_energy_eV_per_atom": -1.188, "energy_above_hull_meV_per_atom": 5, "cohesive_energy_eV_per_atom": 4.38, "band_gap_eV": 2.41, "gap_is_direct": false, "least_direct_gap_eV": 2.42, "density_g_per_cm3": 4.0, "volume_Å3_per_atom": 31.46, "magnetic_order": "none", "formation_energy_with_spin_orbit_eV_per_atom": -1.18, "band_gap_with_spin_orbit_eV": 2.39, "least_direct_gap_with_spin_orbit_eV": 2.41, "dimensions_of_bonding": 3, "is_polar": false, "nearest_neighbours_Å": {"W–S": 2.19, "Rb–S": 3.3, "Cs–S": 3.58}, "neighbours": {"Cs": "10 S at 3.58 to 4.00 Å", "Rb": "9 S at 3.30 to 3.81 Å and 1 W at 3.78 Å", "W": "4 S (3 at 2.19 and 1 at 2.21 Å) [WS₄ tetrahedron]", "S1": "1 W at 2.21 Å, 4 Rb (1 at 3.30, 1 at 3.38 and 2 at 3.61 Å) and 1 Cs at 3.61 Å", "S2": "1 W at 2.19 Å, 1 Rb at 3.30 Å and 3 Cs (2 at 3.58 and 1 at 3.62 Å)", "S3": "1 W at 2.19 Å, 2 Rb at 3.40 and 3.81 Å and 3 Cs (1 at 3.63, 1 at 3.74 and 1 at 4.00 Å)"}, "lowest_mixture_of_other_formulas": [{"formula": "Cs2WS4", "space_group": "Pnma", "share_of_atoms": 0.5, "formation_energy_eV_per_atom": -1.219, "structure_is_from": "the Materials Project"}, {"formula": "Rb2WS4", "space_group": "Pnma", "share_of_atoms": 0.5, "formation_energy_eV_per_atom": -1.167, "structure_is_from": "the Materials Project"}], "energy_above_that_mixture_meV_per_atom": 5}, "structure": {"cell": {"a": 6.677, "b": 7.062, "c": 10.007, "beta": 111.05}, "sites": [["Cs", "2e", 0.1163, 0.25, 0.3883], ["Rb", "2e", 0.2972, 0.25, 0.9892], ["W", "2e", 0.6596, 0.25, 0.7727], ["S", "2e", 0.8137, 0.25, 0.0086], ["S", "2e", 0.9044, 0.25, 0.674], ["S", "4f", 0.4567, -0.001, 0.7049]], "relaxed_in": "r²SCAN+rVV10", "before_relaxation": {"source": "a calculated one from the Alexandria database", "space_group": "P2_1/m", "cell": {"a": 7.036, "b": 7.243, "c": 10.279, "beta": 109.82}, "sites": [["Cs", "2e", 0.1569, 0.25, 0.4041], ["Rb", "2e", 0.2924, 0.25, 0.982], ["W", "2e", 0.676, 0.25, 0.7815], ["S", "2e", 0.82, 0.25, 0.0097], ["S", "2e", 0.9067, 0.25, 0.6791], ["S", "4f", 0.4819, 0.0039, 0.718]]}}, "notes_on_the_results": {"notes": ["DFT reaches this structure both by itself and after a learned potential has taken the relaxation's first steps. No distortion of lower symmetry was looked for, except any that an order of spins or orbitals brings, so the crystal may be unstable against one.", "No moments survive from a start with parallel spins.", "The band gap is indirect, from the zone-boundary point k = (0.5, 0, 0) to a point near k = (0.24, 0, −0.33). The least direct gap lies at a point near k = (0.47, 0, −0.43). Here k is in the reciprocal axes of the conventional cell."], "on_the_method": {"known_error": "On compounds with a large volume per atom in our tests, it missed measured formation enthalpies by 0.06 eV per atom and volumes by 1.7% on average. Its competing phases and elements may have used any of our builds. Put on one zero, their energies agreed within 0.13 meV per atom in nine of ten, but about one magnetic run in fifty ended in another state."}}, "run_times": {"relaxation_and_ground_state": ["The learned potential PET-MAD, first guess at the structure, which DFT may not use (14 atoms): 13 s on 4 vCPUs (AMD EPYC).", "r²SCAN+rVV10 single point, 3 runs (14 atoms): from 8 s (18 k-points) to 35 s (24 k-points, spin-polarised) on 4 vCPUs (Intel Xeon), summing to 73 s.", "r²SCAN+rVV10 single point (14 atoms, 90 k-points): 7 s on 16 vCPUs (Intel Xeon).", "r²SCAN+rVV10 relaxation, 3 runs (14 atoms): from 8 s (24 k-points, 6 steps) to 12 s (18 k-points, 2 steps) on 16 vCPUs, summing to 30 s.", "r²SCAN+rVV10 single point with band energies, 3 runs (14 atoms, 24 k-points): from 7 s (bands at 77 k-points) to 12 s (bands at 30 k-points) on 16 vCPUs, summing to 29 s.", "r²SCAN+rVV10+SOC single point with band energies (14 atoms, 18 k-points, bands at 14 k-points): 22 s on 16 vCPUs (Intel Xeon).", "Together these used 29 vCPU-minutes."]}}